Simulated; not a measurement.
{"formula": "Co(OH)Cl", "space_group": "P6_3mc", "property": "magnetic ground state among collinear orders", "method": {"name": "r²SCAN+U+rVV10 (U = 2.3 eV on Co)", "program": "dft", "known_error": "On oxides and halides with a U in our tests, it told rightly whether a magnet has a net moment or is an antiferromagnet in 158 of 184, missed measured ordered moments by 0.3 μB on average, and gave an order to 10 of 11 that really have none. Its competing phases and elements may have used any of our builds. Put on one zero, their energies agreed within 0.13 meV per atom in nine of ten, but about one magnetic run in fifty ended in another state."}, "notes": ["The moments are spins alone, and a site's is that within a sphere whose radius is about 0.4 of its atom's shortest bond.", "In our tests on oxides, the gap in r²SCAN with a U missed measured ones by 0.5 eV on average, and was about as often too wide as too narrow."], "caution": "Some of these results are doubtful; see the notes after them.", "structure": {"cell": {"a": 3.367, "c": 10.059}, "sites": [["Co", "2b", "1/3", "2/3", 0], ["O", "2a", 0, 0, 0.0758], ["H", "2a", 0, 0, 0.1723], ["Cl", "2b", "1/3", "2/3", 0.3424]], "relaxed_in": "r²SCAN+U+rVV10 (U = 2.3 eV on Co)", "starting_structure": "a calculated one from the Alexandria database"}, "values": {"magnetic_order": "antiferromagnetic", "kind_of_order_is_decided_in_this_method": true, "net_moment_μB_per_formula_unit": 0.0, "site_moments_μB": {"Co": [2.61, -2.61], "O": [0.04, -0.04], "Cl": [0.08, -0.08]}, "list_of_orders": [{"order": "the ground state's order (spins opposed in none of the Co–Co pairs at 3.37 Å and all at 5.40 Å)", "energy_meV_per_magnetic_atom": -2.8}, {"order": "spins opposed in none of the Co–Co pairs at 3.37 Å and half at 5.40 Å", "energy_meV_per_magnetic_atom": -1.4}, {"order": "parallel spins", "energy_meV_per_magnetic_atom": 0}, {"order": "spins opposed in 1/3 of the Co–Co pairs at 3.37 Å and 1/6 at 5.40 Å", "energy_meV_per_magnetic_atom": 1.7}]}, "ground_state": {"method": "r²SCAN+U+rVV10", "program": "dft", "energy_above_hull_meV_per_atom": 29}, "notes_on_the_results": {"notes": ["By their coarse meshes of k-points, the list's energies can be several meV off.", "The crystal lies 29 meV per atom above another structure of this formula, one built by analogy with a form of CuOHCl, in space group P2_1/c.", "Spins are parallel out to 3.37 Å, and opposed in all of the Co–Co pairs at 5.39 Å and in none at 5.83 Å. The spins form alternating (001) layers, 5.0 Å apart.", "This is the lowest state found from nine collinear starts. The list's distances and energies, per Co, are from rougher runs with fewer k-points, on the structure relaxed from parallel spins. With the two compared states relaxed and with the full k-points, this state lies 2.9 meV per Co below parallel spins. The list leaves out further states, from +4.8 up.", "The electrons with a U may settle in several states, and this is the lowest that a search found in this cell."]}}